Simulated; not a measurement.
{"formula": "MnCoRhGe", "space_group": "F-43m", "property": "phonon spectrum", "method": {"name": "harmonic phonons by finite displacements in r²SCAN", "program": "The DFT code for the forces and phonopy 4.13 for the interpolation, with our own scripts for the force constants and sums", "known_error": "In our tests on crystals that r²SCAN makes magnetic metals, the highest optical frequency at Γ, without any longitudinal shift, was typically 4% from the measured one and at worst 19% (12 crystals), but it gave a stable ferromagnet (hcp Co) a large imaginary mode in two programs."}, "notes": ["The force constants are from frozen waves at 6 distinct wavevectors, on a superlattice that is at least 11 Å across.", "The electrons are smeared by 0.15 eV, which weakens any anomaly that comes from the Fermi surface.", "The sums over the modes are given whether or not the crystal survives to each temperature, and leave out anharmonicity, thermal expansion, the electrons' part and the spins' part.", "The k-points can move a metal's low modes far: in our tests a denser mesh raised one by half in one metal, and made a large imaginary one real in another.", "An instability that the Fermi surface causes between the calculated wavevectors could be missed, as could a weak one to a uniform strain.", "The Debye temperature is that of a Debye spectrum with the same mean frequency, and can lie far from the usual one, which rests on the sound waves.", "The dispersion's lines are in the reciprocal axes of the conventional cell, and run from Γ up to the wave that doubles the primitive cell. A point with * is interpolated, which is least sure for the lowest branches, and can make a real mode imaginary.", "The remaining notes are on the crystal's structure and ground state.", "r²SCAN puts the magnetic metals Cr, Fe and Co too low in energy beside many of their compounds, so one that has been made can seem unstable, most of all where that element is among its competing phases.", "r²SCAN can give a metal moments that are too large, or that the real one lacks, and can choose the wrong order."], "structure": {"cell": {"a": 5.894}, "sites": [["Mn", "4a", 0, 0, 0], ["Co", "4c", 0.25, 0.25, 0.25], ["Rh", "4d", 0.75, 0.75, 0.75], ["Ge", "4b", 0.5, 0.5, 0.5]], "relaxed_in": "r²SCAN", "starting_structure": "a calculated one from the Materials Cloud three-dimensional crystals database, as copied in the data set Massive Atomic Diversity"}, "values": {"has_imaginary_modes": false, "highest_frequency_cm-1": 279, "optical_frequencies_at_gamma_cm-1": [201, 201, 201, 209, 209, 209, 260, 260, 260], "frequencies_at_zone_boundary_cm-1": {"L": [108, 108, 150, 150, 161, 199, 210, 219, 219, 258, 263, 263], "X": [117, 117, 167, 169, 169, 176, 189, 189, 210, 272, 279, 279]}, "dispersion_cm-1": {"(ζ, 0, 0)": {"ζ = 0": [0, 0, 0, 201, 201, 201, 209, 209, 209, 260, 260, 260], "ζ = 1/4*": [48, 48, 72, 181, 181, 200, 205, 220, 220, 262, 262, 263], "ζ = 1/2": [91, 91, 134, 159, 159, 193, 195, 219, 219, 268, 268, 269], "ζ = 3/4*": [116, 116, 153, 153, 168, 182, 196, 205, 205, 273, 276, 276], "ζ = 1": [117, 117, 167, 169, 169, 176, 189, 189, 210, 272, 279, 279]}, "(ζ, ζ, 0)": {"ζ = 0": [0, 0, 0, 201, 201, 201, 209, 209, 209, 260, 260, 260], "ζ = 1/4*": [48, 66, 107, 172, 174, 200, 203, 220, 224, 261, 262, 264], "ζ = 1/2": [86, 118, 144, 155, 187, 190, 195, 206, 220, 266, 266, 267], "ζ = 3/4*": [110, 134, 155, 169, 173, 178, 187, 190, 224, 269, 271, 275], "ζ = 1": [117, 117, 167, 169, 169, 176, 189, 189, 210, 272, 279, 279]}, "(ζ, ζ, ζ)": {"ζ = 0": [0, 0, 0, 201, 201, 201, 209, 209, 209, 260, 260, 260], "ζ = 1/8*": [34, 34, 70, 182, 192, 192, 214, 214, 220, 261, 261, 262], "ζ = 1/4*": [66, 66, 128, 168, 178, 178, 218, 218, 222, 262, 262, 264], "ζ = 3/8*": [94, 94, 154, 161, 161, 185, 215, 219, 219, 262, 263, 263], "ζ = 1/2": [108, 108, 150, 150, 161, 199, 210, 219, 219, 258, 263, 263]}}, "density_of_states": {"bin_width_cm-1": 20, "percent_of_modes": [0, 0, 1, 1, 3, 8, 4, 12, 13, 15, 14, 4, 0, 25]}, "mean_frequency_cm-1": 192, "mean_frequency_by_element_cm-1": {"Mn": 231, "Co": 190, "Rh": 166, "Ge": 179}, "debye_temperature_of_the_mean_frequency_K": 368, "widest_gap_cm-1": 27, "branch_groups": [{"branches": 9, "range_cm-1": [0, 231], "kinetic_energy_percent": {"Ge": 31, "Co": 29, "Rh": 28, "Mn": 11}}, {"branches": 3, "range_cm-1": [258, 279], "kinetic_energy_percent": {"Mn": 67, "Rh": 15, "Co": 12}}], "zero_point_energy_meV_per_atom": 35.6, "vibrational_free_energy_meV_per_atom": {"50 K": 35, "100 K": 33, "200 K": 18, "298 K": -7, "600 K": -127, "1000 K": -346}, "vibrational_entropy_J_per_K_mol_atoms": {"50 K": 1.6, "100 K": 7.8, "200 K": 20.3, "298 K": 29.2, "600 K": 45.9, "1000 K": 58.5}, "isochoric_heat_capacity_J_per_K_mol_atoms": {"50 K": 4.5, "100 K": 13.9, "200 K": 21.2, "298 K": 23.1, "600 K": 24.5, "1000 K": 24.8}, "isochoric_specific_heat_at_298_K_J_per_g_K": 0.32, "mean_on_site_force_constant_N_per_m": {"Mn": 184, "Co": 132, "Rh": 188, "Ge": 146}, "rms_displacement_along_one_axis_at_298_K_Å": {"Mn": 0.065, "Co": 0.069, "Rh": 0.065, "Ge": 0.068}, "rms_displacement_along_one_axis_at_0_K_Å": {"Mn": 0.039, "Co": 0.04, "Rh": 0.034, "Ge": 0.038}}, "ground_state": {"method": "r²SCAN", "program": "dft", "energy_above_hull_meV_per_atom": 24, "magnetic_order": "ferromagnetic"}, "notes_on_the_results": {"notes": ["The zone's boundary is listed only where a wave doubles the cell. The softest mode there has 59% of its kinetic energy on Rh, 20% on Ge and 18% on Mn, and moves the atoms mostly across the wavevector. Rh moves furthest.", "The forces are those of its calculated ferromagnetic order at 0 K.", "The remaining notes are on the crystal's structure and ground state.", "The crystal lies 24 meV per atom above another structure of this formula, one from our own calculations in space group P4/nmm."]}, "run_times": {"this_property": ["r²SCAN single point (4 atoms, 3,456 k-points, spin-polarised): 25 s on 4 vCPUs (AMD EPYC).", "r²SCAN single point, 18 runs (spin-polarised): from 40 s (4 atoms, 3,456 k-points) to 3.9 min (16 atoms, 864 k-points) on 16 vCPUs (AMD EPYC), summing to 41 min.", "phonopy, phonon spectrum and thermal properties from given force constants (4 atoms): 2 s on 4 vCPUs (AMD EPYC).", "phonopy, phonon density of states from given force constants (4 atoms): 2 s on 4 vCPUs (AMD EPYC).", "phonopy, phonon dispersion from given force constants (4 atoms): 2 s on 4 vCPUs (AMD EPYC).", "Together these used 11 vCPU-hours."]}}